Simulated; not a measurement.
{"formula": "GaAlP2", "space_group": "P-4m2", "property": "a calculation that gave no result", "of": {"calculation": "a search for hops corrected by DFT", "settings": {"ion": "P", "by": "interstitial", "charge": 0, "directions": 3}}, "method": {"name": "a search for hops corrected by DFT, for the crystal as relaxed in r²SCAN", "program": "UPET 0.3.1, and the DFT code"}, "notes": ["The remaining notes are on the crystal's structure and ground state.", "The gap in r²SCAN is typically 20 to 30% too narrow, by our tests."], "structure": {"cell": {"a": 3.867, "c": 5.464}, "sites": [["Ga", "1a", 0, 0, 0], ["Al", "1c", 0.5, 0.5, 0.5], ["P", "2g", 0, 0.5, 0.2501]], "relaxed_in": "r²SCAN", "starting_structure": "a calculated one from the Materials Project"}, "ground_state": {"method": "r²SCAN", "program": "dft", "energy_above_hull_meV_per_atom": 4, "magnetic_order": "none"}, "notes_on_the_results": {"notes": ["No barrier is given for interstitial P in a neutral cell in all three directions, since DFT didn't settle the saddle in 10 steps from the learned potential's structure. The search ran in the learned potential PET-MAD, in a supercell of 64 atoms that repeats every 10.9 Å, with the crystal's lattice held. The supercell is neutral, but its interstitial may pass charge to the crystal's bands, and a real one may be charged. As the potential relaxes it in this supercell, without DFT, the interstitial can rest in several forms. Form A is a pair of P atoms 2.13 Å apart that share one P site. Form B, which is 0.17 eV higher, is at (0.31, 0.10, 0.11), with 1 Ga at 2.21 Å and 2 Al at 2.86 to 3.13 Å. Form C, which is 0.24 eV higher, is at (0.20, 0.00, 0.21), with 1 Ga at 2.21 Å and 2 Al at 2.83 Å. Form D, which is 0.33 eV higher, is a pair of P atoms 2.11 Å apart that share one P site. In r²SCAN, form A is the lowest, and form C is 0.43 eV higher and form B is 0.68 eV higher. Energies are counted from the interstitial's lowest form, and the potential's values, in the same supercell, are in brackets. Those values, all of the potential's other figures below and the lengths of the hops come from structures that the potential relaxed and DFT didn't. The interstitial's hops calculated in r²SCAN are one from form A to form D, of 1.56 Å along ⟨111⟩, with its saddle at 0.47 eV (0.58); one from form D to form B, in which 2 atoms move together, by 1.36 and 1.14 Å, at 0.48 eV (0.79); one from form D to form D, in which 3 atoms move together, by 1.71, 1.08 and 1.08 Å, at 0.72 eV (0.84); one from form A to form B, in which 2 atoms move together, by 1.71 and 1.12 Å, at 1.69 eV (0.59). DFT's steps broke off before they had settled the saddle at 1.69 eV, so that energy is only the last step's, and is no result. The potential's own energies, on structures that it relaxed and DFT didn't, give 0.84 eV in this supercell. DFT has no energy for the saddle that limits the path, so none of its figures counts as a value. For such a defect a potential can be much farther from DFT than for a simple ion in a salt. In the supercell the potential has 0.55 eV for the saddle that limits its own easiest path, and on the same structures, with no atom moved, a second potential, PET-OMat, has 0.28 eV."]}, "run_times": {"this_calculation": ["The learned potential PET-MAD, relaxations and nudged elastic bands for an interstitial's hops, then single points of the smaller cell in PET-OMat (65 atoms, at least 22 paths, minima and saddles relaxed again with 321 atoms): 54 min on 16 vCPUs (AMD EPYC).", "The learned potential PET-MAD, finite-difference Hessian to precondition DFT's steps, 7 runs (65 atoms): 42 to 54 s each on 4 vCPUs, summing to 5.7 min.", "r²SCAN single point, 35 runs (65 atoms, 1 k-point, spin-polarised): 26 to 45 s each on 4 vCPUs (AMD EPYC), summing to 21 min.", "Together these used 16 vCPU-hours."]}}